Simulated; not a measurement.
{"material": "amorphous SiO₂/largely crystalline HfO₂ with an oxide layer of 75% Lu and 25% Ge", "family": "dipole layers between amorphous silica and largely crystalline hafnia", "design": {"dopant": "Ge", "codopant": "Lu", "share": 75}, "added_cations_1e14_per_cm2": {"Ge": 1.81, "Lu": 5.44}, "method": "Learned potentials made this structure. NEP89 quenched the two films, and PET-MAD relaxed them, and then, with every mass set to 25 u, melted the middle of the stack at 5000 K, held it at 3200 K for 4.5 ps, cooled it to 1400 K in 9 ps and then to 100 K, and relaxed it. r²SCAN at 500 eV (PAW, Γ point, dipole correction) then relaxed it for up to 12 steps, towards 0.12 eV/Å. Atoms tagged 0 stayed where the potentials put them, and those tagged 2 moved as one body. The undoped stacks' and crystalline oxides' values were calculated beforehand in the DFT code, with the same PAW files. A threshold shift is the vacuum step of a blank, which is the same stack with a layer of HfO₂, less this stack's.", "check_against_measurements": "This method missed its check: for six elements, differences between mean shifts were 0.32 V off, where 0.25 was allowed and predicting no change gives 0.44. That supports a large change's direction, and not its size. The other quantities are unchecked. No measured shift was compared for Ge. No measured shift was compared for Lu.", "limits": "There is no silicon channel, gate metal or fixed charge, and the layer was put at the interface by hand. The potentials have no explicit long-range electrostatics. PET-MAD's energies favour large dipoles more than r²SCAN's do, so it probably exaggerates differences between layers. The slab's free faces can set its gap. The melt's height is fixed by an assumed volume for each oxide, which the added thickness mostly repeats.", "note": "This is one small glass. Its step scatters from glass to glass by 0.6 to 1.2 V, depending on the layer, so only the mean of many is a prediction. A state's shares are as the DFT code divides it among the atoms, and another division would give other shares.", "zero_of_the_shifts": "The blank only adds HfO₂ to HfO₂, which should shift nothing, yet its vacuum step lies 0.26 ± 0.05 V from that of the stack with no layer, for an unknown cause. So the zero of these shifts is unsure by about that much, and those from the blank were mostly more negative than the measured ones. This layer's mean shift is negative from the blank and positive from the stack with no layer, so the calculation doesn't show which way it moves a threshold.", "threshold_shift_of_all_cells_V": {"mean": -0.256, "standard_error": 0.082, "cells": 127, "mean_from_the_stack_with_no_layer": 0.015}, "r2SCAN": {"vacuum_step_hafnia_less_silica_eV": -1.085, "slab_gap_eV": 4.324, "highest_filled_state_shares": {"Si": 0.01, "O": 0.89, "Hf": 0.01, "Lu": 0.09, "Ge": 0.0}, "lowest_empty_state_shares": {"Si": 0.02, "O": 0.56, "Hf": 0.25, "Lu": 0.08, "Ge": 0.09}, "threshold_shift_V": -0.163, "largest_force_left_eV_per_angstrom": 0.141, "dopants": {"Ge": {"effective_coordination_number": 4.92, "oxygen_bond_angstrom": 1.836, "share_of_its_oxygens_on_Si": 0.0, "share_of_its_oxygens_on_Hf": 0.9}, "Lu": {"effective_coordination_number": 4.67, "oxygen_bond_angstrom": 2.171, "share_of_its_oxygens_on_Si": 0.3, "share_of_its_oxygens_on_Hf": 0.65}}, "Si_O_Si_bridges": 45, "oxygens_on_one_Si": 6, "O_O_bonds": 0}, "structure_from_the_learned_potentials": {"cell_angstrom": [10.5, 10.5, 29.0], "elements": "Si O O O O O O Si O Si O O Si O Si Si O O O O O O O Si O Si Si Si O Si O O Si O Si O O O Si Si O O O O O O Si Si O O O O O O Si Si O O O O O Si Si O O O O Si O Si O Si Hf O O Hf O O Hf Hf Hf O O Hf O O Hf O O O O O O Hf Hf O O Hf O O O O O O O O Hf O O Hf O O Hf Hf O O Hf O O O O O O Hf O Hf O O O Hf O O O Hf Hf Hf Hf O O O O O Hf Hf O O Lu O Lu Lu Lu O Ge O Lu O O O O O O Lu O O Ge", "tags": "111010101010111010011001010101100011111010010110000111001101001101000001211112221112221121212212111211121112221221221211222121111212212121212222111111111111111111111", "positions_angstrom": [[8.296, 3.363, 11.59], [3.411, 2.213, 9.7], [7.491, 6.216, 14.408], [4.388, 4.452, 6.108], [9.473, 2.366, 14.451], [7.135, 4.186, 6.041], [0.559, 4.381, 11.608], [8.097, 5.47, 6.416], [7.095, 2.452, 12.149], [2.338, 1.19, 5.852], [6.258, 1.393, 9.864], [5.652, 2.505, 7.485], [5.65, 7.353, 9.646], [7.068, 6.574, 9.868], [8.68, 5.943, 13.399], [0.326, 8.301, 8.477], [8.158, 9.219, 11.529], [5.387, 7.601, 8.085], [7.51, 8.94, 7.019], [6.11, 0.113, 12.22], [2.207, 6.98, 11.384], [2.685, 3.723, 7.82], [7.8, 0.941, 7.609], [0.547, 2.966, 10.907], [9.202, 10.196, 5.463], [5.974, 1.52, 11.467], [0.176, 9.542, 5.795], [3.513, 6.054, 11.53], [9.549, 5.746, 5.715], [3.291, 2.807, 11.219], [8.889, 6.844, 12.063], [5.148, 8.707, 5.824], [6.307, 1.23, 8.257], [0.181, 9.492, 7.409], [1.727, 8.527, 11.061], [6.118, 8.137, 12.92], [9.551, 8.061, 9.529], [4.502, 6.466, 10.323], [7.364, 5.165, 9.136], [5.132, 10.328, 6.08], [0.184, 10.035, 14.372], [1.743, 5.409, 5.88], [5.978, 4.854, 8.322], [2.525, 9.737, 11.677], [0.517, 6.892, 7.687], [3.35, 4.423, 11.414], [4.731, 7.779, 13.719], [0.481, 6.482, 6.113], [0.49, 7.967, 5.327], [2.345, 2.781, 5.394], [3.814, 0.568, 5.534], [5.801, 8.784, 10.372], [1.593, 8.618, 9.427], [7.818, 4.07, 10.218], [2.765, 4.144, 6.25], [6.256, 7.944, 6.755], [5.058, 7.498, 15.297], [4.147, 6.435, 12.991], [8.501, 5.274, 7.992], [1.985, 2.179, 14.406], [6.557, 0.323, 5.417], [7.849, 10.387, 6.348], [6.554, 9.144, 11.752], [0.233, 8.64, 11.73], [1.267, 0.123, 5.223], [0.865, 2.629, 9.359], [5.297, 0.058, 7.706], [2.272, 2.344, 8.565], [1.971, 1.234, 7.436], [5.749, 4.013, 6.931], [7.004, 6.656, 6.136], [9.323, 8.13, 11.164], [10.147, 2.185, 23.342], [1.608, 0.456, 20.048], [7.311, 3.984, 19.948], [0.645, 5.59, 19.572], [9.573, 1.774, 18.671], [3.749, 3.934, 23.769], [2.306, 7.432, 22.247], [4.897, 5.682, 23.335], [3.488, 4.03, 18.386], [1.77, 8.812, 18.022], [3.907, 3.529, 16.139], [10.145, 5.684, 23.351], [6.147, 5.683, 21.75], [6.189, 0.432, 23.716], [0.81, 2.266, 19.55], [1.834, 2.698, 17.675], [8.997, 7.435, 23.778], [7.318, 7.477, 20.117], [9.0, 0.441, 23.777], [9.569, 9.595, 18.984], [8.998, 3.933, 23.772], [4.896, 9.18, 23.341], [0.806, 9.081, 19.725], [0.896, 9.177, 21.765], [1.281, 4.396, 15.556], [8.617, 7.665, 18.401], [9.254, 0.131, 16.639], [0.94, 3.936, 23.715], [4.76, 7.396, 19.919], [3.835, 9.119, 13.869], [7.111, 1.751, 17.951], [3.424, 9.181, 21.953], [10.078, 7.292, 19.75], [4.612, 5.736, 17.92], [3.328, 7.408, 18.46], [8.676, 2.185, 21.953], [0.94, 0.434, 23.715], [7.562, 7.434, 22.244], [7.286, 9.309, 18.076], [3.748, 7.432, 23.768], [10.148, 9.184, 23.352], [6.011, 5.745, 19.625], [8.675, 9.186, 21.966], [3.421, 5.683, 21.952], [5.703, 2.35, 16.473], [0.903, 2.183, 21.76], [5.882, 0.689, 15.485], [7.417, 0.46, 20.056], [0.895, 5.687, 21.764], [3.427, 2.181, 21.959], [6.19, 3.939, 23.716], [5.871, 2.006, 19.714], [3.749, 0.43, 23.772], [5.852, 9.207, 19.605], [10.109, 3.917, 19.833], [1.61, 7.635, 15.66], [2.105, 7.382, 20.126], [7.563, 0.435, 22.249], [2.143, 3.917, 20.0], [8.674, 5.685, 21.962], [6.188, 7.429, 23.711], [0.432, 6.175, 16.16], [7.56, 3.936, 22.244], [0.72, 9.346, 16.22], [4.896, 2.182, 23.348], [4.567, 8.888, 17.904], [6.15, 2.189, 21.765], [7.239, 6.178, 17.945], [0.939, 7.435, 23.725], [6.15, 9.178, 21.758], [2.311, 3.932, 22.243], [2.312, 0.431, 22.245], [2.011, 5.746, 17.984], [2.47, 10.36, 15.819], [6.29, 5.89, 16.061], [9.729, 7.837, 16.683], [8.828, 0.546, 14.662], [2.152, 0.081, 13.594], [0.28, 3.746, 13.708], [4.82, 4.021, 19.87], [8.42, 0.352, 18.305], [6.924, 3.877, 16.403], [4.458, 9.626, 15.911], [4.541, 2.113, 11.949], [10.046, 5.798, 14.321], [4.842, 0.36, 19.962], [9.568, 2.358, 11.314], [8.611, 4.409, 12.778], [4.577, 2.26, 18.13], [8.54, 3.723, 18.254], [1.831, 2.213, 11.75], [9.865, 5.47, 17.818], [2.235, 2.96, 15.924]]}, "structure_after_r2SCAN": {"cell_angstrom": [10.5, 10.5, 29.0], "elements": "Si O O O O O O Si O Si O O Si O Si Si O O O O O O O Si O Si Si Si O Si O O Si O Si O O O Si Si O O O O O O Si Si O O O O O O Si Si O O O O O Si Si O O O O Si O Si O Si Hf O O Hf O O Hf Hf Hf O O Hf O O Hf O O O O O O Hf Hf O O Hf O O O O O O O O Hf O O Hf O O Hf Hf O O Hf O O O O O O Hf O Hf O O O Hf O O O Hf Hf Hf Hf O O O O O Hf Hf O O Lu O Lu Lu Lu O Ge O Lu O O O O O O Lu O O Ge", "tags": "111010101010111010011001010101100011111010010110000111001101001101000001211112221112221121212212111211121112221221221211222121111212212121212222111111111111111111111", "positions_angstrom": [[8.297, 3.354, 11.583], [3.42, 2.226, 9.692], [8.211, 6.518, 14.321], [4.388, 4.452, 6.108], [10.091, 2.338, 14.186], [7.135, 4.186, 6.041], [0.559, 4.33, 11.511], [8.097, 5.47, 6.416], [7.067, 2.459, 12.135], [2.338, 1.19, 5.852], [6.265, 1.371, 9.863], [5.652, 2.505, 7.485], [5.703, 7.357, 9.64], [7.097, 6.547, 9.87], [9.139, 5.883, 13.208], [0.326, 8.301, 8.477], [8.308, 9.178, 11.61], [5.387, 7.601, 8.085], [7.51, 8.94, 7.019], [6.214, 0.037, 12.198], [2.238, 6.928, 11.388], [2.685, 3.723, 7.82], [7.8, 0.941, 7.609], [0.494, 2.902, 10.856], [9.202, 10.196, 5.463], [6.012, 1.447, 11.466], [0.176, 9.542, 5.795], [3.575, 6.045, 11.547], [9.549, 5.746, 5.715], [3.326, 2.778, 11.216], [9.261, 6.732, 11.833], [5.148, 8.707, 5.824], [6.307, 1.23, 8.257], [0.181, 9.492, 7.409], [1.857, 8.502, 11.02], [6.317, 7.896, 12.742], [9.559, 8.142, 9.496], [4.546, 6.496, 10.345], [7.371, 5.142, 9.136], [5.132, 10.328, 6.08], [0.948, 10.051, 14.211], [1.743, 5.409, 5.88], [5.978, 4.854, 8.322], [2.819, 9.617, 11.582], [0.517, 6.892, 7.687], [3.422, 4.385, 11.477], [5.013, 7.639, 13.704], [0.481, 6.482, 6.113], [0.49, 7.967, 5.327], [2.345, 2.781, 5.394], [3.814, 0.568, 5.534], [5.962, 8.803, 10.308], [1.638, 8.568, 9.394], [7.807, 4.022, 10.191], [2.765, 4.144, 6.25], [6.256, 7.944, 6.755], [5.485, 7.356, 15.24], [4.211, 6.389, 13.013], [8.501, 5.274, 7.992], [2.761, 2.281, 14.234], [6.557, 0.323, 5.417], [7.849, 10.387, 6.348], [6.693, 9.073, 11.721], [0.371, 8.768, 11.666], [1.267, 0.123, 5.223], [0.852, 2.553, 9.331], [5.297, 0.058, 7.706], [2.272, 2.344, 8.565], [1.971, 1.234, 7.436], [5.749, 4.013, 6.931], [7.004, 6.656, 6.136], [9.486, 8.159, 11.126], [11.291, 2.164, 23.075], [2.71, 0.439, 19.747], [8.419, 3.964, 19.69], [1.737, 5.609, 19.316], [10.632, 1.769, 18.399], [4.893, 3.912, 23.502], [3.45, 7.411, 21.98], [6.041, 5.661, 23.068], [4.527, 4.001, 18.182], [2.832, 8.648, 17.682], [4.845, 3.579, 15.898], [11.289, 5.663, 23.084], [7.291, 5.662, 21.483], [7.333, 0.411, 23.449], [1.871, 2.253, 19.298], [2.829, 2.746, 17.446], [10.141, 7.414, 23.51], [8.426, 7.432, 19.874], [10.144, 0.42, 23.51], [10.841, 9.596, 18.394], [10.142, 3.912, 23.505], [6.04, 9.158, 23.074], [1.954, 9.065, 19.424], [2.041, 9.156, 21.498], [2.063, 4.484, 15.367], [9.679, 7.6, 18.174], [10.065, 0.206, 16.33], [2.084, 3.914, 23.448], [5.865, 7.362, 19.678], [4.344, 9.104, 13.822], [8.134, 1.786, 17.676], [4.568, 9.16, 21.686], [11.184, 7.336, 19.516], [5.694, 5.681, 17.731], [4.427, 7.346, 18.212], [9.82, 2.164, 21.686], [2.084, 0.413, 23.448], [8.706, 7.413, 21.976], [8.38, 9.273, 17.906], [4.893, 7.411, 23.5], [11.292, 9.162, 23.085], [7.098, 5.703, 19.392], [9.819, 9.165, 21.699], [4.565, 5.662, 21.685], [6.674, 2.353, 16.224], [2.047, 2.162, 21.492], [6.686, 0.641, 15.28], [8.576, 0.464, 19.78], [2.039, 5.666, 21.496], [4.572, 2.16, 21.691], [7.334, 3.918, 23.448], [6.947, 2.017, 19.448], [4.893, 0.409, 23.504], [6.926, 9.171, 19.362], [11.193, 3.939, 19.503], [2.243, 7.703, 15.27], [3.231, 7.401, 19.876], [8.707, 0.414, 21.982], [3.226, 3.849, 19.794], [9.818, 5.664, 21.695], [7.333, 7.408, 23.444], [1.048, 6.274, 15.678], [8.704, 3.914, 21.976], [1.451, 9.402, 16.093], [6.04, 2.161, 23.081], [5.628, 8.894, 17.69], [7.294, 2.168, 21.498], [8.269, 6.146, 17.707], [2.083, 7.414, 23.458], [7.294, 9.157, 21.491], [3.455, 3.911, 21.976], [3.456, 0.41, 21.977], [3.173, 5.661, 17.87], [3.161, 10.49, 15.715], [7.078, 5.909, 15.926], [10.416, 7.871, 16.296], [9.548, 0.453, 14.37], [2.836, 0.141, 13.453], [1.018, 3.622, 13.567], [5.913, 3.966, 19.64], [9.46, 0.358, 18.055], [7.835, 3.929, 16.134], [5.131, 9.689, 15.782], [4.517, 1.947, 11.938], [10.593, 5.636, 13.979], [5.972, 0.351, 19.734], [9.516, 2.302, 11.218], [8.57, 4.426, 12.74], [5.588, 2.217, 17.879], [9.602, 3.74, 17.973], [1.839, 2.212, 11.741], [10.895, 5.612, 17.564], [3.136, 3.11, 15.708]]}, "run_times": ["melt and quench of 2 cells with the learned potential PET-MAD, 64 runs (165 atoms): 2,014 to 6,081 s each on 4 vCPUs (AMD EPYC, Intel Xeon).", "r²SCAN relaxation, 128 runs (165 atoms): 111 to 1,196 s each on 16 vCPUs (AMD EPYC, Intel Xeon).", "HSE06 single point, 4 runs (165 atoms): 721 to 975 s each on 16 vCPUs (AMD EPYC, Intel Xeon)."]}